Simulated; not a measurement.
{"formula": "LaRhSi3", "space_group": "I4mm", "property": "surface energy and work function", "of": {"face": "(1 0 1)", "terminations": ["La, with Si at 0.93 Å beneath it as cut", "Si, with Si at 0.59 Å and Rh at 1.54 Å beneath it as cut"]}, "method": {"name": "r²SCAN on a slab", "program": "dft", "known_error": "In our r²SCAN tests, work functions were 0.2 eV too low on average and up to 0.7 (37 faces of 16 crystals), and five elements' mean surface energies within 21% of measurement; compounds' are untested."}, "notes": ["The surface stress is rough: in our test on one face of a metal, it went from 0.8 to 1.9 N/m with the mesh and the thickness.", "The cut breaks 26.1 La–Si (3.14 to 3.35 Å), 8.7 La–Rh (3.38 Å), 4.4 Rh–Si (2.38 Å) and 4.4 Si–Si (2.60 Å) bonds per nm², for the two new faces together.", "The slab's two sides differ, so its energy and stress are their means, and any pair of numbers is in the order of the terminations.", "The slab is bare and stoichiometric. A learned potential (PET-OMat) chose its cut and starting positions, from which r²SCAN relaxed it, with its middle held. A reconstruction may have been missed, and no other thickness was tried."], "structure": {"cell": {"a": 4.272, "c": 9.866}, "sites": [["La", "2a", 0, 0, 0], ["Rh", "2a", 0, 0, 0.3456], ["Si", "2a", 0, 0, 0.5885], ["Si", "4b", 0, 0.5, 0.2383]], "relaxed_in": "r²SCAN", "starting_structure": "a calculated one from the Materials Project", "slab": {"atoms": 20, "thickness_A": 15.7, "surface_cell": {"a": 4.27, "b": 5.78, "gamma": 111.7}}}, "values": {"mean_surface_energy_J_per_m2": 1.44, "work_function_eV": [1.97, 4.87], "mean_tensile_surface_stress_averaged_over_directions_N_per_m": 1.5, "outer_atoms_move_out_from_slab_middle_A": [{"La": -0.23}, {"Si": -0.14}]}, "ground_state": {"method": "r²SCAN", "program": "dft", "energy_above_hull_meV_per_atom": 0, "magnetic_order": "none"}, "notes_on_the_results": {"notes": ["Another cut of this face gives 1.39 J/m², as the mean of its two sides."]}, "run_times": {"this_property": ["The learned potential PET-OMat, first guess at the structure, which DFT may not use (5 atoms): 8 s on 4 vCPUs (AMD EPYC).", "The learned potential PET-OMat, screening and relaxations of candidate slabs, 3 runs (at most 112 atoms): from 33 s (1 face) to 1.9 min (12 faces) on 16 vCPUs (AMD EPYC), summing to 3.0 min.", "r²SCAN relaxation in a fixed cell, 4 runs (cell with vacuum): from 15 s (15 atoms, 81 k-points, 5 steps) to 1.8 min (40 atoms, 35 k-points, 6 steps) on 16 vCPUs (AMD EPYC), summing to 3.7 min.", "r²SCAN single point, 5 runs: from 26 s (5 atoms, 2,418 k-points) to 1.7 min (40 atoms, 70 k-points, cell with vacuum) on 16 vCPUs (AMD EPYC), summing to 4.5 min.", "r²SCAN single point, 3 runs: from 25 s (15 atoms, 169 k-points, cell with vacuum) to 48 s (5 atoms, 2,873 k-points) on 4 vCPUs (AMD EPYC), summing to 1.9 min.", "Together these used 3.1 vCPU-hours.", "These runs were for 4 cuts of its faces together."]}}